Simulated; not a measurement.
{"formula": "Mn2HfSnO6", "space_group": "R3", "property": "refractive index and optical absorption", "method": {"name": "r²SCAN+U by independent particles, moved to HSE06's gap, without excitons, local fields, phonons or spin–orbit coupling", "program": "dft", "known_error": "We have no test on magnets, and in our tests on 54 other crystals with direct gaps over 1.2 eV, it missed the refractive index measured below the gap by 3% on average."}, "notes": ["In a magnet one shift for all transitions is crude, and those within an ion's own shell, which colour many such crystals, are missing.", "The onsets share the error of HSE06's gap. In our tests on eight chalcogenides of divalent manganese, HSE06 missed the measured gap by 0.3 eV on average, and was about 1 eV too narrow in the one oxide.", "The remaining notes are on the crystal's structure and ground state.", "In our tests on oxides of divalent Mn or Ni, the gap in r²SCAN with a U was mostly too narrow, by up to 1.8 eV.", "r²SCAN+U can choose the wrong magnetic order, or give one to a crystal that really has none."], "structure": {"cell": {"a": 5.393, "c": 14.23}, "sites": [["Mn", "3a", 0, 0, 0], ["Mn", "3a", 0, 0, 0.4967], ["Hf", "3a", 0, 0, 0.2174], ["Sn", "3a", 0, 0, 0.7154], ["O", "9b", 0.0494, 0.6961, 0.2873], ["O", "9b", 0.0486, 0.3509, 0.7862]], "relaxed_in": "r²SCAN+U (U = 1.7 eV on Mn)", "starting_structure": "a calculated one from the Alexandria database"}, "values": {"refractive_index_at_long_wavelengths": 1.99, "electronic_permittivity": 3.98, "refractive_index_at_589_nm": 2.03, "refractive_index_at_589_nm_by_polarisation": {"across c": 2.05, "along c": 2.01}, "birefringence_at_long_wavelengths": 0.037, "birefringence_at_589_nm": 0.041, "abbe_number": 35, "onset_of_direct_absorption_at_1_per_μm_eV": 4.11, "onset_above_band_gap_eV": 0.5, "onset_of_direct_absorption_at_10_per_μm_eV": 5.05, "direct_absorption_at_589_nm_per_μm": 0, "efficiency_of_an_ideal_solar_cell_0.5_μm_thick_by_direct_absorption_percent": 0.2}, "ground_state": {"method": "r²SCAN+U", "program": "dft", "energy_above_hull_meV_per_atom": 21, "magnetic_order": "ferrimagnetic"}, "notes_on_the_results": {"notes": ["Every transition is moved up by 0.93 eV, which makes the least direct gap 3.71 eV, as in HSE06. The band gap in HSE06 is 3.61 eV, and without a phonon or the flip of a spin nothing is absorbed between the two.", "The transition across r²SCAN+U's least direct gap, at Γ, is weak: its Kane energy 2|p|²/m is 0.95 eV, as a mean over polarisations (1.4 across c and 0.00 along c). That is summed over the 2 transitions within about 0.03 eV of the lowest. The first transition at that point whose mean Kane energy is 1 eV or more lies 1.11 eV higher.", "Direct absorption that is under 1 per μm, but can still matter in a thick piece, begins at the least direct gap of 3.71 eV.", "Some polarisation reaches 1 per μm at 3.90 eV, and at 4.72 eV all of them do, a spread of 0.82 eV. By axis, it is first reached at 3.90 eV across c and 4.72 eV along c.", "Up to 11 eV, the mean ε₂, smoothed by 0.1 eV, has peaks of 0.93 at 5.1 eV and 5.0 at 8.2 eV.", "The remaining notes are on the crystal's structure and ground state.", "Its opposed Mn moments are equal, as in an antiferromagnet, and it counts as ferrimagnetic only because no symmetry relates their sites."]}, "run_times": {"this_property": ["HSE06 single point with band energies (10 atoms, 4×4×4 k-mesh, bands at 2 k-points, spin-polarised): 40 s on 16 vCPUs (AMD EPYC).", "r²SCAN+U single point with independent-particle optics, 2 runs (10 atoms, 7×7×7 k-mesh, spin-polarised): 94 s (1 k-point for the optics, 31 empty bands) and 30 min (43 empty bands, k·p interpolation between the k-points) on 4 vCPUs (AMD EPYC).", "Together these used 2.3 vCPU-hours."]}}